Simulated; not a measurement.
{"formula": "K2Ga2O(BO3)2", "space_group": "P321", "property": "Raman spectrum", "method": {"name": "harmonic modes at Γ, from force constants, Born charges and Raman tensors by perturbation theory in r²SCAN, with Placzek's formula for a powder's areas at 532 nm and 300 K, off resonance", "program": "The DFT code, with our own scripts for the modes, their symmetries and their areas", "known_error": "In our tests on 40 insulators, half of 110 measured Raman lines were met within 1.4%, and nine in ten within 7%; the line of largest area was the one that is measured strongest in 8 of 10 crystals (whose spectra we took from memory), and no efficiency was set against a measured one."}, "notes": ["Strongest means of largest area. Widths aren't calculated, and a narrow line may stand taller.", "Only a few kinds of bond are examined in naming a mode's motion, so it may also stretch others.", "Stability away from Γ wasn't calculated.", "The remaining notes are on the crystal's structure and ground state.", "The gap in r²SCAN is typically 20 to 30% too narrow, by our tests."], "caution": "Some of these results are doubtful; see the notes after them.", "structure": {"cell": {"a": 8.569, "c": 8.721}, "sites": [["K", "3e", 0.3518, 0, 0], ["K", "3f", 0.3208, 0, 0.5], ["Ga", "2c", 0, 0, 0.2054], ["Ga", "2d", "1/3", "2/3", 0.2723], ["Ga", "2d", "1/3", "2/3", 0.6849], ["B", "6g", -0.0002, 0.6647, 0.7571], ["O", "1a", 0, 0, 0], ["O", "2d", "1/3", "2/3", 0.4785], ["O", "6g", 0.0741, 0.8446, 0.7229], ["O", "6g", 0.1022, 0.5824, 0.7531], ["O", "6g", 0.1792, 0.7425, 0.2029]], "relaxed_in": "r²SCAN", "starting_structure": "a measured one from the Crystallography Open Database"}, "values": {"lines_allowed_by_symmetry": 56, "strongest_line_cm-1": 476, "strongest_line_percent_of_area": 34, "strongest_line_efficiency_1e-9_per_cm_per_sr": 41, "total_efficiency_1e-9_per_cm_per_sr": 120, "lines": [{"frequency_cm-1": 21, "symmetry": "E", "area_percent_of_strongest": null, "kinetic_energy_and_motion": "O 71%, K 15%"}, {"frequency_cm-1": 51, "symmetry": "E", "area_percent_of_strongest": 4, "kinetic_energy_and_motion": "O 47%, K 24%, Ga 21%"}, {"frequency_cm-1": 55, "symmetry": "A1", "area_percent_of_strongest": 13, "kinetic_energy_and_motion": "O 44%, Ga 44%"}, {"frequency_cm-1": 67, "symmetry": "E", "area_percent_of_strongest": 1, "kinetic_energy_and_motion": "O 70%, K 15%"}, {"frequency_cm-1": 78, "symmetry": "E", "area_percent_of_strongest": 11, "kinetic_energy_and_motion": "O 67%, Ga 23%"}, {"frequency_cm-1": 91, "symmetry": "E", "area_percent_of_strongest": "<1", "kinetic_energy_and_motion": "K 78%, O 17%"}, {"frequency_cm-1": 97, "symmetry": "E", "area_percent_of_strongest": 1, "kinetic_energy_and_motion": "K 67%, O 25%"}, {"frequency_cm-1": 101, "symmetry": "E", "area_percent_of_strongest": 2, "kinetic_energy_and_motion": "K 76%"}, {"frequency_cm-1": 111, "symmetry": "A1", "area_percent_of_strongest": 4, "kinetic_energy_and_motion": "K 83%"}, {"frequency_cm-1": 120, "symmetry": "E", "area_percent_of_strongest": "<1", "kinetic_energy_and_motion": "K 62%, O 25%"}, {"frequency_cm-1": 123, "symmetry": "A1", "area_percent_of_strongest": "<1", "kinetic_energy_and_motion": "K 98%"}, {"frequency_cm-1": 130, "symmetry": "E", "area_percent_of_strongest": 2, "kinetic_energy_and_motion": "O 70%, Ga 15%; turns BO₃ groups"}, {"frequency_cm-1": 137, "symmetry": "E", "area_percent_of_strongest": "<1", "kinetic_energy_and_motion": "K 47%, O 38%"}, {"frequency_cm-1": 153, "symmetry": "E", "area_percent_of_strongest": 1, "kinetic_energy_and_motion": "K 56%, O 32%"}, {"frequency_cm-1": 169, "symmetry": "E", "area_percent_of_strongest": 3, "kinetic_energy_and_motion": "O 49%, Ga 39%"}, {"frequency_cm-1": 171, "symmetry": "E", "area_percent_of_strongest": "<1", "kinetic_energy_and_motion": "O 49%, K 30%, Ga 19%"}, {"frequency_cm-1": 174, "symmetry": "E", "area_percent_of_strongest": "<1", "kinetic_energy_and_motion": "O 50%, Ga 37%"}, {"frequency_cm-1": 184, "symmetry": "A1", "area_percent_of_strongest": 17, "kinetic_energy_and_motion": "O 86%; turns BO₃ groups"}, {"frequency_cm-1": 191, "symmetry": "E", "area_percent_of_strongest": "<1", "kinetic_energy_and_motion": "Ga 35%, O 32%, K 27%"}, {"frequency_cm-1": 192, "symmetry": "A1", "area_percent_of_strongest": 4, "kinetic_energy_and_motion": "O 68%, Ga 16%, B 15%; shifts BO₃ groups"}, {"frequency_cm-1": 207, "symmetry": "E", "area_percent_of_strongest": 5, "kinetic_energy_and_motion": "O 56%, K 30%"}, {"frequency_cm-1": 210, "symmetry": "E", "area_percent_of_strongest": 4, "kinetic_energy_and_motion": "Ga 53%, O 45%"}, {"frequency_cm-1": 218, "symmetry": "A1", "area_percent_of_strongest": 2, "kinetic_energy_and_motion": "O 66%, Ga 28%"}, {"frequency_cm-1": 226, "symmetry": "E", "area_percent_of_strongest": 2, "kinetic_energy_and_motion": "O 73%, Ga 18%"}, {"frequency_cm-1": 240, "symmetry": "E", "area_percent_of_strongest": 2, "kinetic_energy_and_motion": "O 82%, Ga 15%"}, {"frequency_cm-1": 270, "symmetry": "E", "area_percent_of_strongest": "<1", "kinetic_energy_and_motion": "O 68%, Ga 24%"}, {"frequency_cm-1": 297, "symmetry": "A1", "area_percent_of_strongest": 2, "kinetic_energy_and_motion": "Ga 45%, O 45%"}, {"frequency_cm-1": 308, "symmetry": "A1", "area_percent_of_strongest": 90, "kinetic_energy_and_motion": "Ga 65%, O 33%"}, {"frequency_cm-1": 359, "symmetry": "A1", "area_percent_of_strongest": "<1", "kinetic_energy_and_motion": "O 74%"}, {"frequency_cm-1": 390, "symmetry": "E", "area_percent_of_strongest": "<1", "kinetic_energy_and_motion": "O 59%, Ga 28%"}, {"frequency_cm-1": 393, "symmetry": "E", "area_percent_of_strongest": "<1", "kinetic_energy_and_motion": "O 59%, Ga 28%"}, {"frequency_cm-1": 394, "symmetry": "A1", "area_percent_of_strongest": "<1", "kinetic_energy_and_motion": "O 47%, Ga 38%, B 15%"}, {"frequency_cm-1": 402, "symmetry": "E", "area_percent_of_strongest": "<1", "kinetic_energy_and_motion": "O 69%, Ga 19%"}, {"frequency_cm-1": 403, "symmetry": "E", "area_percent_of_strongest": "<1", "kinetic_energy_and_motion": "O 69%, Ga 19%"}, {"frequency_cm-1": 476, "symmetry": "A1", "area_percent_of_strongest": 100, "kinetic_energy_and_motion": "O 79%, Ga 19%; turns BO₃ groups"}, {"frequency_cm-1": 479, "symmetry": "E", "area_percent_of_strongest": 4, "kinetic_energy_and_motion": "O 75%, Ga 24%; turns BO₃ groups"}, {"frequency_cm-1": 481, "symmetry": "E", "area_percent_of_strongest": "<1", "kinetic_energy_and_motion": "O 75%, Ga 24%; turns BO₃ groups"}, {"frequency_cm-1": 661, "symmetry": "A1", "area_percent_of_strongest": "<1", "kinetic_energy_and_motion": "O 68%, B 30%; bends BO₃ groups"}, {"frequency_cm-1": 664, "symmetry": "E", "area_percent_of_strongest": "<1", "kinetic_energy_and_motion": "O 67%, B 27%; bends BO₃ groups"}, {"frequency_cm-1": 667, "symmetry": "E", "area_percent_of_strongest": 3, "kinetic_energy_and_motion": "O 63%, B 31%; bends BO₃ groups"}, {"frequency_cm-1": 688, "symmetry": "A1", "area_percent_of_strongest": "<1", "kinetic_energy_and_motion": "O 85%; bends BO₃ groups"}, {"frequency_cm-1": 699, "symmetry": "E", "area_percent_of_strongest": 2, "kinetic_energy_and_motion": "O 85%; bends BO₃ groups"}, {"frequency_cm-1": 702, "symmetry": "E", "area_percent_of_strongest": 5, "kinetic_energy_and_motion": "O 85%; bends BO₃ groups"}, {"frequency_cm-1": 733, "symmetry": "E", "area_percent_of_strongest": 1, "kinetic_energy_and_motion": "B 57%, O 42%; bends BO₃ groups"}, {"frequency_cm-1": 745, "symmetry": "E", "area_percent_of_strongest": "<1", "kinetic_energy_and_motion": "B 60%, O 39%; bends BO₃ groups"}, {"frequency_cm-1": 754, "symmetry": "A1", "area_percent_of_strongest": "<1", "kinetic_energy_and_motion": "B 57%, O 42%; bends BO₃ groups"}, {"frequency_cm-1": 863, "symmetry": "A1", "area_percent_of_strongest": "<1", "kinetic_energy_and_motion": "O 92%; stretches Ga–O"}, {"frequency_cm-1": 991, "symmetry": "E", "area_percent_of_strongest": "<1", "kinetic_energy_and_motion": "O 98%; stretches B–O symmetrically"}, {"frequency_cm-1": 992, "symmetry": "A1", "area_percent_of_strongest": "<1", "kinetic_energy_and_motion": "O 100%; stretches B–O symmetrically"}, {"frequency_cm-1": 995, "symmetry": "E", "area_percent_of_strongest": "<1", "kinetic_energy_and_motion": "O 98%; stretches B–O symmetrically"}, {"frequency_cm-1": 1252, "symmetry": "E", "area_percent_of_strongest": 1, "kinetic_energy_and_motion": "B 73%, O 27%; stretches B–O antisymmetrically"}, {"frequency_cm-1": 1255, "symmetry": "E", "area_percent_of_strongest": "<1", "kinetic_energy_and_motion": "B 73%, O 27%; stretches B–O antisymmetrically"}, {"frequency_cm-1": 1275, "symmetry": "E", "area_percent_of_strongest": "<1", "kinetic_energy_and_motion": "B 73%, O 27%; stretches B–O antisymmetrically"}, {"frequency_cm-1": 1289, "symmetry": "E", "area_percent_of_strongest": "<1", "kinetic_energy_and_motion": "B 73%, O 26%; stretches B–O antisymmetrically"}, {"frequency_cm-1": 1324, "symmetry": "A1", "area_percent_of_strongest": "<1", "kinetic_energy_and_motion": "B 68%, O 31%; stretches B–O antisymmetrically"}, {"frequency_cm-1": 1366, "symmetry": "A1", "area_percent_of_strongest": "<1", "kinetic_energy_and_motion": "B 70%, O 30%; stretches B–O antisymmetrically"}], "optical_modes_by_where_symmetry_allows_them": {"Raman": "18A1", "infrared": "20A2", "Raman and infrared": "38E"}, "mean_electronic_permittivity": 2.53}, "ground_state": {"method": "r²SCAN", "program": "dft", "energy_above_hull_meV_per_atom": 0, "magnetic_order": "none"}, "notes_on_the_results": {"notes": ["Its lines under 50 cm⁻¹ aren't counted among the strongest, in the shares or in the efficiencies. They lie close to the laser's own line, and their areas go nearly as the inverse square of an unsure frequency. As calculated, and in percent of the strongest line above 50 cm⁻¹, the area is 6 at 21 cm⁻¹.", "The line at 308 cm⁻¹ is 90% as strong as the strongest, so a small error could make them change places.", "In the vibration at 476 cm⁻¹, with the largest move of an atom taken as 0.1 Å, the first-order changes of length include +0.02 Å for B–O (1.37 to 1.38 Å long), −0.04 to +0.08 Å for Ga–O (1.79 to 1.85 Å long, and changing most at 1.84) and −0.09 to 0.00 Å for K–O (2.63 to 3.01 Å long, and changing most at 2.68).", "For the three strongest lines above 50 cm⁻¹, the sites with at least 15% of the kinetic energy are: O5 (33%), O3 (30%) and O4 (16%) in the A1 line at 476 cm⁻¹; Ga2 (24%), Ga3 (23%), Ga1 (17%) and O4 (16%) in the A1 line at 308 cm⁻¹; O3 (66%) in the A1 line at 184 cm⁻¹. An element's sites are numbered in the structure's order.", "Polar modes are given at their transverse frequencies, with only the Raman area that is scattered within about 15 cm⁻¹ of those. Their longitudinal and oblique waves scatter at other frequencies, up to 1371 cm⁻¹, and are left out of the lines, the total and the shares."]}, "run_times": {"this_property": ["r²SCAN DFPT Γ-point phonons, permittivity and Born charges with their ground state (39 atoms, 18 k-points, further k-points of its own for the field's response): 6.6 min on 16 vCPUs (Intel Xeon).", "r²SCAN DFPT Raman tensors and χ⁽²⁾ with their ground state (39 atoms, 2×2×2 k-mesh, 3×3×3 k-mesh for the density and further k-points of its own for the field's response): 5.9 min on 16 vCPUs (Intel Xeon).", "Together these used 3.3 vCPU-hours."]}}